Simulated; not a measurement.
{"formula": "Na3Sb", "space_group": "P6_3/mmc", "property": "relaxed structure and ground state", "method": {"name": "r²SCAN+D4", "program": "dft", "in_general": "The crystal is relaxed with density functional theory in a plane-wave PAW code, using r²SCAN+D4, with spin. That is r²SCAN, a meta-GGA functional, with the D4 correction for dispersion forces. DFT starts from a learned potential's guess (PET-MAD or PET-OMat) where that lies near the starting structure, and from the starting structure too where the guess goes far. A few collinear magnetic orders are tried wherever a moment survives, and the relaxation keeps the starting symmetry unless such an order lowers it. All this is at 0 K, for perfectly ordered crystals, without zero-point energy, spin–orbit coupling or a Hubbard U. D4 adds an attraction between pairs of atoms, whose strength goes by their elements, their numbers of neighbours and their estimated charges, and a term for triples. For many elements the pairs' strength can change abruptly with the number of neighbours, which put steps of up to 40 meV per atom in the energies of their measured crystals as we scaled the cells. Such steps turned up with Be, Na, Mg, K, Ca, Cr, Mn, Fe, Co, Ni, Rb, Sr, Tc, Ru, Pd, In, Sn, Cs, Ba, Eu, Re, Os, Tl and Pb, though seldom with some of them. Smaller ones, of up to about 7 meV per atom, also turned up with some of the other elements, most often Mo and W."}, "notes": ["The dispersion term of r²SCAN+D4 can change abruptly with an atom's number of neighbours. As we scaled measured crystals' cells, this put steps of up to 18 meV per atom in the energies of some with Na. We didn't check this crystal or its elements' references for such a step. One could make its cell and energy wrong."], "values": {"volume_Å3_per_atom": 28.92, "density_g_per_cm3": 2.74, "formation_energy_eV_per_atom": -0.56, "band_gap_eV": 1.0, "least_direct_gap_eV": 1.0, "magnetic_order": "none"}, "structure": {"cell": {"a": 5.315, "c": 9.454}, "sites": [["Na", "2b", 0, 0, 0.25], ["Na", "4f", "1/3", "2/3", 0.5831], ["Sb", "2c", "1/3", "2/3", 0.25]], "relaxed_in": "r²SCAN+D4", "starting_structure": "a measured one from the Crystallography Open Database", "before_relaxation": {"space_group": "P6_3/mmc", "cell": {"a": 5.355, "c": 9.496}, "sites": [["Na", "2b", 0, 0, 0.25], ["Na", "4f", "1/3", "2/3", 0.583], ["Sb", "2c", "1/3", "2/3", 0.25]]}}, "measured": ["Measured at an unlisted temperature: a = 5.355 Å and c = 9.496 Å (Zeitschrift für Physikalische Chemie, Abteilung B: Chemie der Elementarprozesse, Aufbau der Materie 37, 323, 1937; COD 1010292). Cells that old were often given in kX units, and so may be 0.2% too short. The relaxed volume is 1.9% smaller. In the measured cell, the relaxed fractional coordinates put every atom within 0.01 Å of its measured place."], "notes_on_the_results": {"notes": ["Relaxed Na₃Sb: space group P6_3/mmc, 8 atoms in the primitive cell, 28.92 Å³ per atom, 2.74 g/cm³", "Neighbours: Na1 has 3 Sb at 3.07 Å and 6 Na at 3.45 Å. Na2 has 4 Sb (1 at 3.15 and 3 at 3.45 Å) and 7 Na (1 at 3.16 and 6 at 3.45 Å). Sb has 11 Na (3 at 3.07, 2 at 3.15 and 6 at 3.45 Å).", "Formation energy: −0.560 eV per atom, from bcc Na (space group Im-3m) and rhombohedral Sb (space group R-3m).", "Magnetism: no moments survive from a start with parallel spins.", "Band gap (r²SCAN+D4): 1.00 eV, direct, at Γ."]}, "run_times": {"this_calculation": ["r²SCAN+D4 single point, 2 runs (8 atoms): 6 s (75 k-points, spin-polarised) and 7 s (196 k-points) on 4 vCPUs (Intel Xeon).", "r²SCAN+D4 relaxation (8 atoms, 108 k-points, 4 steps): 8 s on 4 vCPUs (Intel Xeon).", "r²SCAN+D4 single point with band energies, 2 runs (8 atoms, 75 k-points): 5 s (bands at 3 k-points) and 8 s (bands at 48 k-points) on 4 vCPUs (Intel Xeon).", "Together these used 2.3 vCPU-minutes."]}}